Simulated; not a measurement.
{"formula": "ScHfPd4Ga2", "space_group": "P-6m2", "property": "orbital make-up of the electronic states", "method": {"name": "r²SCAN, with Löwdin's projections of the states", "program": "our DFT code", "known_error": "In our tests on 61 crystals, our DFT code and VASP agreed within 0.05 eV on a centre and 1 point on a share nine times in ten, but another choice of orbitals often changes a share by 10 to 60% of itself, and typically moves a centre by 0.1 eV, or by 0.3 for an early metal's d and 0.7 for a metal's p."}, "notes": ["Our DFT code projects the states on free atoms' orbitals, made orthogonal by Löwdin's method, and our own script averages over energy, so counts and shares are approximate.", "A shell's centre is the mean energy of the middle 80% of its filled states, over all its element's atoms, and its marks are the means around their 10% and 90% points. Its count includes its share of the bonds, so a formally empty shell has one too.", "Energies are from the Fermi level, and states are counted down to −12 eV, or −17 for Sc 3d, Hf 5d, Ga 4s and Ga 4p. A shell may have gaps between its marks, so its centre is a mean and needn't be a level. Weight in a distant band can pull a mark far out, and the centre too.", "Densities of states are of both spins, and are converged to about 5%, except beside narrow peaks and in dips. Those at the Fermi level are averaged over about 0.1 eV, so beside a steep edge they take in its tail.", "The rest of the states lies in shells that aren't named, such as most elements' outer s, or in no orbital, as between the atoms. Most metals' empty p shells aren't projected on, so their neighbours' counts and shares take in part of that weight.", "The d shell of Sc is wide enough to take in part of the neighbours' states, so its weight in the filled states and at the Fermi level can be too high.", "These states are calculated without spin–orbit coupling, which would split Hf 5d."], "structure": {"cell": {"a": 4.272, "c": 8.553}, "sites": [["Sc", "1a", 0, 0, 0], ["Hf", "1d", "1/3", "2/3", 0.5], ["Pd", "2g", 0, 0, 0.3393], ["Pd", "2h", "1/3", "2/3", 0.1666], ["Ga", "2i", "2/3", "1/3", 0.2444]], "relaxed_in": "r²SCAN", "starting_structure": "a calculated one from the Open Quantum Materials Database"}, "values": {"filled_shells": {"Sc 3d": {"electrons_per_atom": 1.6, "centre_eV": -2.19, "lower_mark_eV": -5.5, "upper_mark_eV": -0.2}, "Hf 5d": {"electrons_per_atom": 2.7, "centre_eV": -2.72, "lower_mark_eV": -5.9, "upper_mark_eV": -0.3}, "Pd 4d": {"electrons_per_atom": 9.2, "centre_eV": -3.69, "lower_mark_eV": -5.1, "upper_mark_eV": -2.2}, "Ga 4s": {"electrons_per_atom": 1.2, "centre_eV": -6.82, "lower_mark_eV": -8.5, "upper_mark_eV": -1.7}, "Ga 4p": {"electrons_per_atom": 2.4, "centre_eV": -3.1, "lower_mark_eV": -5.6, "upper_mark_eV": -0.3}}, "states_at_the_fermi_level_per_eV_per_atom": 0.57, "mean_states_per_eV_per_atom_in_ranges_from_the_fermi_level": {"−1.5 to 0 eV": 0.46, "−0.3 to 0 eV": 0.58, "0 to 0.3 eV": 0.56, "0 to 1.5 eV": 0.48}, "shares_at_the_fermi_level_percent": {"Ga 4p": 35, "Hf 5d": 18, "Sc 3d": 16, "Pd 4d": 14, "Ga 4s": 1, "the rest": 15}, "states_at_the_fermi_level_per_eV_per_atom_of_its_element": {"Sc 3d": 0.73, "Hf 5d": 0.84, "Pd 4d": 0.16, "Ga 4s": 0.03, "Ga 4p": 0.79}}, "ground_state": {"method": "r²SCAN", "program": "our DFT code", "energy_above_hull_meV_per_atom": 26, "magnetic_order": "none"}, "notes_on_the_results": {"notes": ["Within 1.5 eV of the Fermi level the density of states, per eV and atom and averaged over about 0.1 eV, is highest (0.73) at +0.95 eV. It stays above half of that from +0.73 to +1.48 eV. Within 1.5 eV of the Fermi level it is lowest (0.23) at +0.55 eV."]}, "run_times": {"this_property": ["Our DFT code, r²SCAN single point with density of states (8 atoms, 400 k-points, 2,592-point k-mesh for the density of states): 79 s on 4 vCPUs (AMD EPYC)."]}}